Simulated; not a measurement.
{"formula": "TaMo9", "space_group": "P2_1/m", "property": "relaxed structure and formation energy", "method": {"name": "r²SCAN", "program": "dft", "known_error": "On alloys and other crystals with few anions or none in our tests, it missed measured formation enthalpies by 0.05 eV per atom and volumes by 1.5% on average. Its competing phases and elements may have used any of our builds. Put on one zero, their energies agreed within 0.13 meV per atom in nine of ten, but about one magnetic run in fifty ended in another state."}, "notes": ["A learned potential took the relaxation's first steps, and DFT finished it. No distortion of lower symmetry was looked for, except any that an order of spins or orbitals brings, so the crystal may be unstable against one.", "The values with spin–orbit coupling rest on a further run, with no atom moved. All the others leave it out.", "The hull is built from a list of measured and predicted phases of these elements, in the same method. Most of those were relaxed by a learned potential and then loosely by DFT, which in a few left the potential's cell as it was.", "In our tests the cohesive energies of 22 transition metals missed by 0.4 eV per atom on average, and a compound carries its elements' errors in proportion.", "The states at the Fermi level are averaged over about 0.1 eV.", "A label such as Mo1 counts that element's sites, in the structure's order.", "The formation energy is relative to bcc Ta and bcc Mo.", "Our list of phases has no other structure of this formula, so none was compared."], "structure": {"cell": {"a": 7.757, "b": 4.471, "c": 9.495, "beta": 105.81}, "sites": [["Ta", "2e", 0.0499, 0.25, 0.3996], ["Mo", "2e", 0.1538, 0.25, 0.7045], ["Mo", "2e", 0.251, 0.25, 0.9996], ["Mo", "2e", 0.3511, 0.25, 0.2973], ["Mo", "2e", 0.4506, 0.25, 0.6002], ["Mo", "2e", 0.551, 0.25, 0.9012], ["Mo", "2e", 0.6488, 0.25, 0.1994], ["Mo", "2e", 0.7445, 0.25, 0.4995], ["Mo", "2e", 0.8497, 0.25, 0.8016], ["Mo", "2e", 0.9495, 0.25, 0.0971]], "relaxed_in": "r²SCAN", "before_relaxation": {"source": "a guess, made by putting other elements into another crystal's structure, and relaxing or resizing it with learned potentials", "space_group": "P2_1/m", "cell": {"a": 7.774, "b": 4.484, "c": 9.525, "beta": 105.8}, "sites": [["Ta", "2e", 0.0495, 0.25, 0.4004], ["Mo", "2e", 0.1544, 0.25, 0.7047], ["Mo", "2e", 0.2505, 0.25, 0.9999], ["Mo", "2e", 0.3511, 0.25, 0.2977], ["Mo", "2e", 0.4498, 0.25, 0.5996], ["Mo", "2e", 0.5513, 0.25, 0.9012], ["Mo", "2e", 0.6496, 0.25, 0.2001], ["Mo", "2e", 0.7439, 0.25, 0.4994], ["Mo", "2e", 0.8504, 0.25, 0.8002], ["Mo", "2e", 0.9494, 0.25, 0.0971]]}}, "values": {"formation_energy_eV_per_atom": -0.055, "energy_above_hull_meV_per_atom": 3, "cohesive_energy_eV_per_atom": 5.92, "band_gap_eV": 0.0, "states_at_fermi_level_per_eV_per_atom": 0.53, "unenhanced_sommerfeld_coefficient_mJ_per_K2_per_mol_of_atoms": 1.26, "density_g_per_cm3": 10.95, "volume_Å3_per_atom": 15.84, "magnetic_order": "none", "formation_energy_with_spin_orbit_eV_per_atom": -0.057, "band_gap_with_spin_orbit_eV": 0.0, "states_at_fermi_level_with_spin_orbit_per_eV_per_atom": 0.53, "dimensions_of_bonding": 3, "is_polar": false, "nearest_neighbours_Å": {"Mo–Mo": 2.7, "Ta–Mo": 2.76}, "neighbours": {"Ta": "12 Mo (8 at 2.76 to 2.79 and 4 at 3.17 Å) and 2 Ta at 3.17 Å", "Mo1 and Mo7": "11 Mo (5 at 2.70 to 2.76 and 6 at 3.13 to 3.24 Å) and 3 Ta at 2.76 to 2.79 Å", "Mo2 and Mo5": "14 Mo (8 at 2.70 to 2.75 and 6 at 3.14 to 3.17 Å)", "Mo3 and Mo9": "13 Mo (7 at 2.70 to 2.77 and 6 at 3.13 to 3.18 Å) and 1 Ta at 2.76 Å", "Mo4 and Mo6": "13 Mo (8 at 2.70 to 2.77 and 5 at 3.15 to 3.16 Å) and 1 Ta at 3.17 Å", "Mo8": "12 Mo (8 at 2.70 to 2.76 and 4 at 3.16 to 3.17 Å) and 2 Ta at 3.17 Å"}, "lowest_mixture_of_other_formulas": [{"formula": "TaMo15", "space_group": "Pm-3m", "share_of_atoms": 0.571, "formation_energy_eV_per_atom": -0.037, "structure_is_by_analogy": true}, {"formula": "Ta3Mo17", "space_group": "C2/m", "share_of_atoms": 0.429, "formation_energy_eV_per_atom": -0.086, "structure_is_from": "our own calculations"}], "energy_above_that_mixture_meV_per_atom": 3}, "notes_on_the_results": {"notes": ["The relaxed crystal is itself among the listed phases, one built by analogy with a form of TaW₃Mo₆.", "No lower state came from starting with parallel spins."]}, "run_times": {"relaxation_and_ground_state": ["The learned potential PET-MAD, first guess at the structure, which DFT may not use (20 atoms): 13 s on 4 vCPUs (AMD EPYC).", "r²SCAN single point (20 atoms, 32 k-points, spin-polarised): 58 s on 4 vCPUs (Intel Xeon).", "r²SCAN single point, 4 runs (20 atoms): from 11 s (100 k-points, spin-polarised, light settings) to 33 s (280 k-points) on 16 vCPUs, summing to 75 s.", "r²SCAN relaxation, 2 runs (20 atoms): 19 s (120 k-points, 6 steps) and 25 s (280 k-points, 4 steps) on 16 vCPUs (AMD EPYC).", "r²SCAN single point with band energies (20 atoms, 144 k-points, bands at 213 k-points): 92 s on 16 vCPUs (Intel Xeon).", "r²SCAN single point with density of states (20 atoms, 72 k-points, 576-point k-mesh for the density of states): 17 s on 16 vCPUs (AMD EPYC).", "r²SCAN+SOC single point with density of states (20 atoms, 72 k-points, 576-point k-mesh for the density of states): 96 s on 16 vCPUs (AMD EPYC).", "Together these used 91 vCPU-minutes."]}}